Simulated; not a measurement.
{"formula": "C5H6N2O3", "space_group": "P2_1/c", "property": "electric field gradients and quadrupole couplings", "method": {"name": "r²SCAN+rVV10", "program": "dft", "known_error": "In our tests on 74 crystals, 83 quadrupole couplings of various elements lay typically 10% from the measured ones, and within 25% four times in five, though small ones can be far off."}, "notes": ["The gradients are for atoms at rest. Vzz is the tensor's principal value of largest size. A coupling is the size of eQVzz/h, for the isotope's tabulated quadrupole moment Q (Stone, IAEA, INDC(NDS)-0833, 2021). A site's number counts its element's sites in the structure's order.", "Our tests had no ²H, and no ¹⁴N in a molecule. Where water or a CH₃, NH₃ or NH₄ group turns, a measured coupling is an average, and can be far smaller.", "The remaining notes are on the crystal's structure and ground state.", "In a crystal of molecules, the gap in r²SCAN+rVV10 was typically 35 to 45% narrower than by G₀W₀ in our tests."], "caution": "Some of these results are doubtful; see the notes after them.", "values": {"sites": {"C1": {"Vzz_1e21_V_per_m2": 5.18, "asymmetry": 0.23}, "C2": {"Vzz_1e21_V_per_m2": 1.95, "asymmetry": 0.82}, "C3": {"Vzz_1e21_V_per_m2": 4.15, "asymmetry": 0.28}, "C4": {"Vzz_1e21_V_per_m2": 3.22, "asymmetry": 0.43}, "C5": {"Vzz_1e21_V_per_m2": 2.94, "asymmetry": 0.95}, "H1": {"Vzz_1e21_V_per_m2": 2.51, "asymmetry": 0.03, "isotope": "2H", "quadrupole_coupling_size_MHz": 0.174, "highest_NQR_line_MHz": 0.131}, "H2": {"Vzz_1e21_V_per_m2": 2.62, "asymmetry": 0.03, "isotope": "2H", "quadrupole_coupling_size_MHz": 0.181, "highest_NQR_line_MHz": 0.137}, "H3": {"Vzz_1e21_V_per_m2": 2.71, "asymmetry": 0.06, "isotope": "2H", "quadrupole_coupling_size_MHz": 0.187, "highest_NQR_line_MHz": 0.143}, "H4": {"Vzz_1e21_V_per_m2": 2.2, "asymmetry": 0.23, "isotope": "2H", "quadrupole_coupling_size_MHz": 0.152, "highest_NQR_line_MHz": 0.123}, "H5": {"Vzz_1e21_V_per_m2": 3.43, "asymmetry": 0.13, "isotope": "2H", "quadrupole_coupling_size_MHz": 0.237, "highest_NQR_line_MHz": 0.186}, "H6": {"Vzz_1e21_V_per_m2": 3.6, "asymmetry": 0.13, "isotope": "2H", "quadrupole_coupling_size_MHz": 0.249, "highest_NQR_line_MHz": 0.195}, "O1": {"Vzz_1e21_V_per_m2": -18.4, "asymmetry": 0.37, "isotope": "17O", "quadrupole_coupling_size_MHz": 11.4, "highest_NQR_line_MHz": 3.34}, "O2": {"Vzz_1e21_V_per_m2": -12.4, "asymmetry": 0.77, "isotope": "17O", "quadrupole_coupling_size_MHz": 7.68, "highest_NQR_line_MHz": 2.11}, "O3": {"Vzz_1e21_V_per_m2": -13.7, "asymmetry": 0.77, "isotope": "17O", "quadrupole_coupling_size_MHz": 8.51, "highest_NQR_line_MHz": 2.34}, "N1": {"Vzz_1e21_V_per_m2": -11.5, "asymmetry": 0.02, "Vzz_axis": "at 44° to its shortest bond (to C)", "isotope": "14N", "quadrupole_coupling_size_MHz": 5.67, "highest_NQR_line_MHz": 4.28}, "N2": {"Vzz_1e21_V_per_m2": 5.55, "asymmetry": 0.5, "Vzz_axis": "towards a neighbouring N", "isotope": "14N", "quadrupole_coupling_size_MHz": 2.74, "highest_NQR_line_MHz": 2.4}}}, "structure": {"cell": {"a": 8.634, "b": 6.336, "c": 10.975, "beta": 105.4}, "sites": [["C", "4e", 0.1018, 0.0343, 0.169], ["C", "4e", 0.1809, 0.5916, 0.5901], ["C", "4e", 0.1811, 0.6845, 0.092], ["C", "4e", 0.2546, 0.579, 0.0152], ["C", "4e", 0.3313, 0.6969, 0.9363], ["H", "4e", 0.1023, 0.2064, 0.1544], ["H", "4e", 0.1205, 0.6045, 0.1539], ["H", "4e", 0.2589, 0.0918, 0.5114], ["H", "4e", 0.3625, 0.4907, 0.3819], ["H", "4e", 0.4085, 0.1482, 0.3249], ["H", "4e", 0.4726, 0.1982, 0.7369], ["O", "4e", 0.0389, 0.5456, 0.7444], ["O", "4e", 0.4074, 0.6202, 0.8649], ["O", "4e", 0.4043, 0.206, 0.7948], ["N", "4e", 0.2461, 0.0191, 0.015], ["N", "4e", 0.3167, 0.5869, 0.4416]], "relaxed_in": "r²SCAN+rVV10", "starting_structure": "a measured one from the Crystallography Open Database"}, "ground_state": {"method": "r²SCAN+rVV10", "program": "dft", "energy_above_hull_meV_per_atom": 264, "magnetic_order": "none"}, "notes_on_the_results": {"notes": ["By Löwdin's projections, N1's p orbital along the axis of Vzz holds 1.59 electrons, and the two across it 1.06 each on average; N2's p orbital along the axis of Vzz holds 1.08 electrons, and the two across it 1.39 each on average. These counts move charge from anions to cations, so they compare only between sites with like neighbours, and to about 0.03 electron. In our tests such counts followed large changes of a gradient, but not always those of about 10%.", "Where the asymmetry is near 1, Vzz's sign and axis say little.", "The remaining notes are on the crystal's structure and ground state.", "Its volume ends 10% smaller than in the measured structure from which it began. The calculation leaves out thermal and zero-point expansion."]}, "run_times": {"this_property": ["r²SCAN+rVV10 single point with electric field gradients (64 atoms, 72 k-points): 29 s on 16 vCPUs (Intel Xeon).", "r²SCAN+rVV10 single point (64 atoms, 72 k-points): 37 s on 16 vCPUs (Intel Xeon).", "Together these used 18 vCPU-minutes."]}}